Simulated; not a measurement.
{"formula": "Rb4AcPa3O12", "space_group": "Im-3m", "property": "Bader charges", "method": {"name": "r²SCAN, with Bader's analysis of the density", "program": "our DFT code", "known_error": "In our tests on over 100 crystals, our DFT code's and VASP's mean charges of an element differed by 0.01 e in the median, and by about 0.3 e at most, in perchlorates, where our DFT code's match a calculation with all the electrons."}, "notes": ["A Bader charge is not an oxidation state: in a salt it's usually smaller, and in an alloy it also counts how the atoms share the space.", "Our own script averages the atoms' charges, and gives any maximum of the density on a bond between two like atoms of a non-metal or metalloid to those atoms.", "Electrons between the atoms, as in an electride, count as an atom's unless the density has a maximum there.", "The values leave out spin–orbit coupling.", "The remaining notes are on the crystal's structure and ground state.", "Few compounds of Pa have been made, so a missing competing phase is likelier than usual.", "Without a U, r²SCAN can turn an insulating oxide or halide with moments into a metal.", "r²SCAN can give a metal moments that are too large, or that the real one lacks, and can choose the wrong order."], "caution": "The crystal's structure or ground state is in some doubt; see the notes after the results.", "structure": {"cell": {"a": 8.932}, "sites": [["Rb", "8c", 0.25, 0.25, 0.25], ["Ac", "2a", 0, 0, 0], ["Pa", "6b", 0, 0.5, 0.5], ["O", "12d", 0.25, 0, 0.5], ["O", "12e", 0.2706, 0, 0]], "relaxed_in": "r²SCAN", "starting_structure": "a calculated one from the Alexandria database"}, "values": {"mean_charges_e": {"Rb": 0.85, "Ac": 2.32, "Pa": 2.95, "O": -1.22}, "mean_basin_volumes_Å3": {"Rb": 24.0, "Ac": 20.9, "Pa": 15.6, "O": 16.1}}, "ground_state": {"method": "r²SCAN", "program": "our DFT code", "energy_above_hull_meV_per_atom": 83, "magnetic_order": "ferromagnetic", "kind_of_order_is_decided_in_this_method": false}, "notes_on_the_results": {"notes": ["The remaining notes are on the crystal's structure and ground state.", "The magnetic order is undecided, since the lowest states are too close to rank with confidence.", "The ground state's Fermi level lies about 0.4 eV below a gap of about 3.4 eV, with 2 holes between them for every 20 atoms.", "The moments vanish in a run with spin–orbit coupling, so the magnetic order that is given may exist only without it."]}, "run_times": {"this_property": ["Our DFT code, r²SCAN single point with Bader charges (20 atoms, 7×7×7 k-mesh, spin-polarised): 51 s on 16 vCPUs (Intel Xeon)."]}}